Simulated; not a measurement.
{"formula": "MnAu2I4", "space_group": "I-42m", "property": "effective masses", "method": {"name": "r²SCAN+U+rVV10 without spin–orbit coupling or phonons, as the bare bands' conductivity masses, averaged over each edge's carriers at 300 K", "program": "The DFT code and BoltzTraP2 26.3.1", "known_error": "We have no test on magnets, whose masses depend strongly on the functional and the U."}, "notes": ["A carrier's mass is the harmonic mean over directions.", "The distance to the next band is the least at one k-point, among the states within 0.1 eV of the edge.", "Spin–orbit coupling on its heavy atoms can change the masses markedly.", "Spin–orbit coupling splits a degenerate valence top, and can make the holes' density-of-states mass lighter.", "The moments are held in their order, which a real crystal may have lost at 300 K. Another order, even of nearly the same energy, can halve or double a heavy mass.", "These masses can depend strongly on the U, and with the same U two codes differed by a quarter in one of our tests. Real carriers in such a crystal may hop as small polarons, which are left out.", "The remaining notes are on the crystal's structure and ground state.", "In our tests on five chlorides and bromides, the gap in r²SCAN with a U was up to 1.5 eV too narrow.", "With spin–orbit coupling a gap in r²SCAN+U+rVV10 is usually too narrow, so it needn't be nearer the real one than the gap without.", "r²SCAN+U+rVV10 can choose the wrong magnetic order, or give one to a crystal that really has none."], "values": {"electron_mass_mₑ": 0.24, "electron_masses_by_direction_mₑ": {"in the ab plane": 0.22, "along c": 0.29}, "electron_density_of_states_mass_mₑ": 0.23, "effective_density_of_conduction_states_at_300_K_per_cm3": 2.8e+18, "distance_to_the_next_conduction_band_of_its_spin_eV": 0.7, "hole_mass_mₑ": 1.1, "hole_masses_by_direction_mₑ": {"in the ab plane": 0.89, "along c": 2.1}, "hole_density_of_states_mass_mₑ": 1.8, "effective_density_of_valence_states_at_300_K_per_cm3": 6.1e+19, "distance_to_the_next_valence_band_of_its_spin_eV": 0.0}, "structure": {"cell": {"a": 6.377, "c": 11.92}, "sites": [["Mn", "2a", 0, 0, 0], ["Au", "4d", 0, 0.5, 0.25], ["I", "8i", 0.2627, 0.2627, 0.114]], "relaxed_in": "r²SCAN+U+rVV10 (U = 1.7 eV on Mn)", "starting_structure": "a calculated one from the Alexandria database"}, "ground_state": {"method": "r²SCAN+U+rVV10", "program": "dft", "energy_above_hull_meV_per_atom": 138, "magnetic_order": "antiferromagnetic"}, "notes_on_the_results": {"notes": ["Two bands of one spin meet at the valence top, to within 5 meV.", "The magnetic cell is twice as large as the crystal's primitive cell. That folds the bands, so the next band can be the same one, brought from another wavevector."]}, "run_times": {"this_property": ["r²SCAN+U+rVV10 single point with band energies, 6 runs (14 atoms, 72 k-points, spin-polarised): from 44 s (bands at 24 k-points) to 6.5 min (bands at 320 k-points) on 16 vCPUs (Intel Xeon), summing to 15 min.", "BoltzTraP2, band interpolation and Boltzmann transport (14 atoms, 12 bands, 398 irreducible k-points): 9 s on 4 vCPUs (Intel Xeon).", "Together these used 4.1 vCPU-hours."]}}